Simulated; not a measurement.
{"formula": "CaSc2In9", "space_group": "P4/mmm", "property": "orbital make-up of the electronic states", "method": {"name": "r²SCAN, with Löwdin's projections of the states", "program": "our DFT code", "known_error": "In our tests on 61 crystals, our DFT code and VASP agreed within 0.05 eV on a centre and 1 point on a share nine times in ten, but another choice of orbitals often changes a share by 10 to 60% of itself, and typically moves a centre by 0.1 eV, or by 0.3 for an early metal's d and 0.7 for a metal's p."}, "notes": ["Our DFT code projects the states on free atoms' orbitals, made orthogonal by Löwdin's method, and our own script averages over energy, so counts and shares are approximate.", "A shell's centre is the mean energy of the middle 80% of its filled states, over all its element's atoms, and its marks are the means around their 10% and 90% points. Its count includes its share of the bonds, so a formally empty shell has one too.", "Energies are from the Fermi level, and states are counted down to −17 eV. A shell may have gaps between its marks, so its centre is a mean and needn't be a level. Weight in a distant band can pull a mark far out, and the centre too.", "Densities of states are of both spins, and are converged to about 5%, except beside narrow peaks and in dips. Those at the Fermi level are averaged over about 0.1 eV, so beside a steep edge they take in its tail.", "The rest of the states lies in shells that aren't named, such as most elements' outer s, or in no orbital, as between the atoms. Most metals' empty p shells aren't projected on, so their neighbours' counts and shares take in part of that weight.", "The empty d shell of Ca is projected on for the shares, and not for the counts.", "The d shells of Ca and Sc are wide enough to take in part of the neighbours' states, so their weight in the filled states and at the Fermi level can be too high.", "These states are calculated without spin–orbit coupling, which would split In 5p."], "structure": {"cell": {"a": 4.548, "c": 13.688}, "sites": [["Ca", "1a", 0, 0, 0], ["Sc", "2g", 0, 0, 0.3406], ["In", "1c", 0.5, 0.5, 0], ["In", "2e", 0, 0.5, 0.5], ["In", "2h", 0.5, 0.5, 0.3359], ["In", "4i", 0, 0.5, 0.1747]], "relaxed_in": "r²SCAN", "starting_structure": "a calculated one from the Alexandria database"}, "values": {"filled_shells": {"Sc 3d": {"electrons_per_atom": 2.0, "centre_eV": -1.72, "lower_mark_eV": -5.1, "upper_mark_eV": -0.3}, "In 5s": {"electrons_per_atom": 1.2, "centre_eV": -5.46, "lower_mark_eV": -8.7, "upper_mark_eV": -1.6}, "In 5p": {"electrons_per_atom": 2.1, "centre_eV": -3.26, "lower_mark_eV": -7.5, "upper_mark_eV": -0.7}}, "states_at_the_fermi_level_per_eV_per_atom": 0.49, "mean_states_per_eV_per_atom_in_ranges_from_the_fermi_level": {"−1.5 to 0 eV": 0.45, "−0.3 to 0 eV": 0.43, "0 to 0.3 eV": 0.52, "0 to 1.5 eV": 0.55}, "shares_at_the_fermi_level_percent": {"In 5p": 43, "Sc 3d": 27, "In 5s": 19, "Ca 3d": 7, "the rest": 4}, "states_at_the_fermi_level_per_eV_per_atom_of_its_element": {"Ca 3d": 0.41, "Sc 3d": 0.79, "In 5s": 0.12, "In 5p": 0.28}}, "ground_state": {"method": "r²SCAN", "program": "our DFT code", "energy_above_hull_meV_per_atom": 19, "magnetic_order": "none"}, "notes_on_the_results": {"notes": ["Within 1.5 eV of the Fermi level the density of states, per eV and atom and averaged over about 0.1 eV, is highest (0.84) at the upper end of that range. Within 1.5 eV of the Fermi level it is lowest (0.35) at +0.40 eV."]}, "run_times": {"this_property": ["Our DFT code, r²SCAN single point with density of states, 2 runs (12 atoms, 192 k-points, 1,125-point k-mesh for the density of states): 16 to 26 s each on 16 vCPUs (AMD EPYC).", "Of these, the runs added for the analysis of the shells (methods run: r²SCAN) used 6.9 vCPU-minutes.", "Of these, the runs added for the analysis of the Fermi level (methods run: r²SCAN) used 4.3 vCPU-minutes.", "A calculation may also rest on runs that weren't added for it."]}}